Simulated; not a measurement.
{"formula": "Ag6NiCl12", "space_group": "R-3", "property": "magnetic ground state among collinear orders", "method": {"name": "r²SCAN+U+rVV10 (U = 2.4 eV on Ni)", "program": "dft", "known_error": "On oxides and halides with a U in our tests, it told rightly whether a magnet has a net moment or is an antiferromagnet in 158 of 184, missed measured ordered moments by 0.3 μB on average, and gave an order to 10 of 11 that really have none. Its competing phases and elements may have used any of our builds. Put on one zero, their energies agreed within 0.13 meV per atom in nine of ten, but about one magnetic run in fifty ended in another state."}, "notes": ["The moments are spins alone, and a site's is that within a sphere whose radius is about 0.4 of its atom's shortest bond.", "The polarisation is averaged over about 0.1 eV.", "Moments that are too large can reverse the polarisation's sign, as they do in iron."], "caution": "Some of these results are doubtful; see the notes after them.", "structure": {"cell": {"a": 11.068, "c": 11.949}, "sites": [["Ag", "18f", 0.0325, 0.2683, 0.664], ["Ni", "3a", 0, 0, 0], ["Cl", "18f", 0.0126, 0.1903, 0.3731], ["Cl", "18f", 0.0011, 0.1781, 0.8849]], "relaxed_in": "r²SCAN+U+rVV10 (U = 2.4 eV on Ni)", "starting_structure": "a calculated one from the Alexandria database"}, "values": {"magnetic_order": "ferromagnetic", "kind_of_order_is_decided_in_this_method": false, "net_moment_μB_per_formula_unit": 1.72, "magnetisation_T": 0.047, "site_moments_μB": {"Ni": 1.65}, "spin_polarisation_at_fermi_level_percent": 34, "list_of_orders": [{"order": "spins opposed in all of the Ni–Ni pairs at 7.53 Å", "energy_meV_per_magnetic_atom": -1.2}, {"order": "parallel spins", "energy_meV_per_magnetic_atom": 0}, {"order": "spins opposed in 1/3 of the Ni–Ni pairs at 7.53 Å", "energy_meV_per_magnetic_atom": 3.6}, {"order": "no moments", "energy_meV_per_magnetic_atom": 1405}]}, "ground_state": {"method": "r²SCAN+U+rVV10", "program": "dft", "energy_above_hull_meV_per_atom": 44}, "notes_on_the_results": {"notes": ["By their coarse meshes of k-points, the list's energies can be several meV off.", "The crystal's relaxation moved far from the starting structure.", "The crystal's strongest bonds, judged by their lengths, formed layers before its relaxation, and now form a three-dimensional network.", "The magnetic order is undecided, since the lowest states are too close to rank with confidence. One of them has opposed spins and no net moment, and the values are for another.", "No state is clearly lower than this one, of those found from 19 collinear starts. The list's distances and energies, per Ni, are from rougher runs with fewer k-points, on the structure relaxed from parallel spins. With the full k-points, and relaxed only where that promised a gain, the best other state lies 1.7 meV per Ni lower. That is so slight that parallel spins are shown by convention.", "The electrons with a U may settle in several states, and this is the lowest that a search found in this cell.", "It isn't a half-metal: the minority spin has a gap of 2.44 eV, but the Fermi level lies 0.29 eV below it.", "The crystal comes out as a metal with its U, which suits insulators: a U favours moments, and an order of charges or orbitals that would open a gap can be missed."]}}